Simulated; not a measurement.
{"formula": "K2Hg(BrO3)2(NO3)2", "space_group": "Pnnm", "property": "Bader charges", "method": {"name": "r²SCAN, with Bader's analysis of the density", "program": "our DFT code", "known_error": "In our tests on over 100 crystals, our DFT code's and VASP's mean charges of an element differed by 0.01 e in the median, and by about 0.3 e at most, in perchlorates, where our DFT code's match a calculation with all the electrons."}, "notes": ["Sites are numbered by element in the order of the structure's list, and are given only where an element's atoms differ by 0.05 e or more.", "A Bader charge is not an oxidation state: in a salt it's usually smaller, and in an alloy it also counts how the atoms share the space.", "Our own script averages the atoms' charges, and gives any maximum of the density on a bond between two like atoms of a non-metal or metalloid to those atoms.", "The values leave out spin–orbit coupling.", "The remaining notes are on the crystal's structure and ground state.", "The gap in r²SCAN is typically 20 to 30% too narrow, by our tests."], "structure": {"cell": {"a": 7.245, "b": 14.166, "c": 5.589}, "sites": [["K", "4g", 0.2511, 0.2793, 0], ["Hg", "2a", 0, 0, 0], ["N", "4g", 0.3722, 0.9142, 0], ["Br", "4g", 0.2634, 0.6165, 0], ["O", "4g", 0.1566, 0.7189, 0], ["O", "4g", 0.4726, 0.1218, 0], ["O", "8h", 0.0906, 0.1255, 0.2683], ["O", "8h", 0.2088, 0.4331, 0.3061]], "relaxed_in": "r²SCAN", "starting_structure": "a measured one from the Crystallography Open Database"}, "values": {"mean_charges_e": {"K": 0.9, "Hg": 1.26, "N": 0.89, "Br": 2.11, "O": -0.75}, "charges_of_unlike_sites_e": {"O1": -0.94, "O2": -0.55, "O3": -0.95, "O4": -0.57}, "mean_basin_volumes_Å3": {"K": 19.3, "Hg": 17.9, "N": 5.5, "Br": 15.9, "O": 15.6}}, "ground_state": {"method": "r²SCAN", "program": "our DFT code", "energy_above_hull_meV_per_atom": 141, "magnetic_order": "none"}, "run_times": {"this_property": ["Our DFT code, r²SCAN single point with Bader charges (38 atoms, 64 k-points): 21 s on 16 vCPUs (AMD EPYC)."]}}